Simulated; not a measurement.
{"formula": "Mg4Au5Bi", "space_group": "P4/mmm", "property": "optical response and colour of a metal", "method": {"name": "r²SCAN", "program": "dft", "known_error": "In our tests on 21 metals, its reflectance near 633 nm missed the measured one by 4 percentage points in the median, but by 19 to 28 in copper, TiN and AuAl₂, and in an earlier test by 38 in VN."}, "notes": ["The spectrum is that of independent particles, without local fields or spin–orbit coupling. The free electrons' damping isn't calculated, but taken as 0.1 eV. The transitions between bands are smeared by 0.1 eV, and their lifetimes, which would smooth peaks and dips, are left out.", "A reflectance is a flat surface's at normal incidence, and the colour is that of its mirror reflection in daylight. They and ε are means over polarisations. The film is free-standing and has that mean ε, and the sunlight is AM1.5G. The sphere is far smaller than the wavelength, and a value for a range is a mean over photon energy.", "r²SCAN puts the filled d bands of Au too high, so any transitions from them begin too low, in a true metal by some tenths of an eV.", "The lowest plasmon is taken as the first energy at which ε₁ rises through zero with an ε₂ under 2, or under 5 if that zero is sharp. The strongest peak of energy loss can lie far higher. Over 8 eV ε₁ often grazes zero, so the plasmon can be many eV wide, and another zero could have counted. Its energy hasn't been tested against measurement."], "structure": {"cell": {"a": 3.3, "c": 17.329}, "sites": [["Mg", "2g", 0, 0, 0.0941], ["Mg", "2g", 0, 0, 0.282], ["Au", "1c", 0.5, 0.5, 0], ["Au", "2h", 0.5, 0.5, 0.1882], ["Au", "2h", 0.5, 0.5, 0.3686], ["Bi", "1b", 0, 0, 0.5]], "relaxed_in": "r²SCAN", "starting_structure": "a calculated one from the Alexandria database"}, "values": {"unscreened_plasma_energy_of_free_electrons_eV": 6.4, "least_unscreened_plasma_energy_over_polarisations_eV": 5.22, "polarisation_of_plasmon_and_onset": "across c", "lowest_plasmon_eV": 9.35, "interband_onset_eV": null, "reflectance_percent": {"450 nm": 76, "550 nm": 78, "633 nm": 79, "650 nm": 79}, "permittivity_at_633_nm": {"ε1": -23, "ε2": 18}, "interband_ε2": {"0.5 eV": 129, "0.75 eV": 95, "1 eV": 55, "1.25 eV": 38, "1.5 eV": 31, "2 eV": 16, "3 eV": 6.4, "5 eV": 3.9}, "plasmonic_quality_−ε1/ε2_at_633_nm": 1.3, "colour_CIELAB": {"L*": 91, "a*": 0, "b*": 1, "C*": 1}, "sunlight_absorbed_by_an_opaque_piece_percent": 20, "daylight_through_a_10_nm_film_percent": 21, "width_of_hyperbolic_range_eV": 0.0, "absorption_of_a_small_sphere_in_water_um2_per_um3": {"400 to 700 nm": 12, "700 to 1350 nm": 2.1}, "mean_interband_ε2_from_800_to_2500_nm": 66}, "ground_state": {"method": "r²SCAN", "program": "dft", "energy_above_hull_meV_per_atom": 49, "magnetic_order": "none"}, "notes_on_the_results": {"notes": ["The free electrons' plasma energy is 6.40 eV (6.9 across c and 5.2 along c). The plasmon is given for light polarised across c, where the crystal conducts best. With the transitions between bands, the lowest plasmon lies at 9.35 eV, where that polarisation's ε₁ rises through zero and ε₂, with the free electrons' part, is 1.7.", "For light polarised across c, the ε₂ of the transitions between bands is already over 1 at 0.3 eV, the lowest energy that is looked at, so no onset is given. A clear window, in which it stays under 1 just above the plasmon, is looked for only where the plasmon lies under 5 eV.", "At 633 nm, depending on the polarisation, it reflects 78% across c and 82% along c, a contrast of 4 points.", "The absorption of a small sphere of it in water has no strong, clear peak between 0.5 and 5 eV, but rises to 127 μm² per μm³ by 5 eV. The sphere's plasmon needs ε₁ near −3.5 and a small ε₂."]}, "run_times": {"this_property": ["r²SCAN single point with independent-particle optics (10 atoms, 324 k-points, 162-point k-mesh for the optics, 134 bands, k·p interpolation between the k-points): 83 s on 4 vCPUs (AMD EPYC)."]}}